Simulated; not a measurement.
{"formula": "MgMnP", "space_group": "Pnma", "property": "plasma frequency and Fermi velocity", "method": {"name": "r²SCAN", "program": "The DFT code and BoltzTraP2 26.3.1", "known_error": "In our tests on 28 metals, its plasma frequencies missed the measured ones by 13% in the median and were mostly too high, most of all in the magnets Fe and FeSn, at 1.7 and 2.6 times the measured."}, "notes": ["BoltzTraP2 interpolated the bands from 819 irreducible k-points. The sums over the Fermi surface are at 300 K, without spin–orbit coupling. The plasma frequency is Drude's, unscreened. All electrons are taken to have one mean free path λ, which isn't calculated. Correlations that make electrons heavier are left out.", "These are the figures of the magnetic order that is given, and can change much with that order.", "The remaining notes are on the crystal's structure and ground state.", "r²SCAN can give a metal moments that are too large, or that the real one lacks, and can choose the wrong order.", "r²SCAN's large moments on Mn made several metals' volumes over 5% too large in our tests."], "values": {"plasma_frequency_eV": 2.31, "rms_fermi_velocity_1e5_m_per_s": 3.1, "resistivity_times_mean_free_path_1e-16_ohm_m2": 30.7, "lowest_plasma_frequency_eV": 1.77, "highest_plasma_frequency_eV": 2.77, "resistivity_times_mean_free_path_along_best_axis_1e-16_ohm_m2": 23.9, "resistivity_times_mean_free_path_along_worst_axis_1e-16_ohm_m2": 45.9}, "structure": {"cell": {"a": 6.662, "b": 3.827, "c": 7.203}, "sites": [["Mg", "4c", 0.0291, 0.25, 0.1755], ["Mn", "4c", 0.1306, 0.25, 0.5592], ["P", "4c", 0.2582, 0.25, 0.8751]], "relaxed_in": "r²SCAN", "starting_structure": "a calculated one from the Alexandria database"}, "ground_state": {"method": "r²SCAN", "program": "dft", "energy_above_hull_meV_per_atom": 65, "magnetic_order": "antiferromagnetic"}, "notes_on_the_results": {"notes": ["The plasma frequency is 2.77 eV along b, 2.30 along c and 1.77 along a, with a root mean square of 2.31. On their own k-mesh, these sums have 0.33 states per eV and atom at the Fermi level.", "The resistivity times λ is 23.9 × 10⁻¹⁶ Ω m² along b, 29.5 along c and 45.9 along a, with a harmonic mean of 30.7."]}, "run_times": {"this_property": ["r²SCAN single point with band energies, 6 runs (12 atoms, 500 k-points, spin-polarised): from 15 s (bands at 117 k-points) to 27 s (bands at 320 k-points) on 16 vCPUs, summing to 2.0 min.", "BoltzTraP2, band interpolation and Boltzmann transport, 3 runs (12 atoms): from 3 s (10 bands, 117 irreducible k-points) to 5 s (14 bands, 819 irreducible k-points) on 4 vCPUs (Intel Xeon), summing to 11 s.", "Together these used 32 vCPU-minutes."]}}